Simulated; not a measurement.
{"formula": "MgNi2P2", "space_group": "I4/mmm", "property": "optical response and colour of a metal", "method": {"name": "r²SCAN", "program": "dft", "known_error": "In our tests on 21 metals, its reflectance near 633 nm missed the measured one by 4 percentage points in the median, but by 19 to 28 in copper, TiN and AuAl₂, and in an earlier test by 38 in VN."}, "notes": ["The spectrum is that of independent particles, without local fields or spin–orbit coupling. The free electrons' damping isn't calculated, but taken as 0.1 eV. The transitions between bands are smeared by 0.1 eV, and their lifetimes, which would smooth peaks and dips, are left out.", "A reflectance is a flat surface's at normal incidence, and the colour is that of its mirror reflection in daylight. They and ε are means over polarisations. The film is free-standing and has that mean ε, and the sunlight is AM1.5G. The sphere is far smaller than the wavelength, and a value for a range is a mean over photon energy. The dip is the lowest clear local minimum from 390 to 750 nm, and its place is only rough.", "The lowest plasmon is taken as the first energy at which ε₁ rises through zero with an ε₂ under 2, or under 5 if that zero is sharp. The strongest peak of energy loss can lie far higher. Over 8 eV ε₁ often grazes zero, so the plasmon can be many eV wide, and another zero could have counted. Its energy hasn't been tested against measurement."], "structure": {"cell": {"a": 3.817, "c": 8.996}, "sites": [["Mg", "2a", 0, 0, 0], ["Ni", "4d", 0, 0.5, 0.25], ["P", "4e", 0, 0, 0.3792]], "relaxed_in": "r²SCAN", "starting_structure": "a calculated one from the Alexandria database"}, "values": {"unscreened_plasma_energy_of_free_electrons_eV": 5.05, "least_unscreened_plasma_energy_over_polarisations_eV": 4.69, "polarisation_of_plasmon_and_onset": "along c", "lowest_plasmon_eV": 19.41, "interband_onset_eV": null, "reflectance_percent": {"450 nm": 42, "550 nm": 38, "633 nm": 40, "650 nm": 41}, "permittivity_at_633_nm": {"ε1": 1.5, "ε2": 9.4}, "dip_in_reflectance": {"wavelength_nm": 560, "reflectance_percent": 38}, "interband_ε2": {"0.5 eV": 31, "0.75 eV": 18, "1 eV": 14, "1.25 eV": 11, "1.5 eV": 11, "2 eV": 8.7, "3 eV": 16, "5 eV": 7.4}, "colour_CIELAB": {"L*": 69, "a*": 1, "b*": -3, "C*": 4}, "sunlight_absorbed_by_an_opaque_piece_percent": 49, "daylight_through_a_10_nm_film_percent": 42, "width_of_hyperbolic_range_eV": 0.0, "absorption_of_a_small_sphere_in_water_um2_per_um3": {"400 to 700 nm": 14, "700 to 1350 nm": 9.7}, "mean_interband_ε2_from_800_to_2500_nm": 16}, "ground_state": {"method": "r²SCAN", "program": "dft", "energy_above_hull_meV_per_atom": 22, "magnetic_order": "none"}, "notes_on_the_results": {"notes": ["The free electrons' plasma energy is 5.05 eV (4.7 across c and 5.7 along c). The plasmon is given for light polarised along c, where the crystal conducts best. That polarisation's ε₁ first rises through zero at 2.64 eV, but with an ε₂ of 6.3 that is too damped to count as a plasmon. The lowest zero that is sharp, or has little loss, is the plasmon at 19.41 eV.", "Up to 8 eV, the mean ε₂ of the transitions between bands has local peaks of 14 at 1.7 eV and 18 at 2.9 eV. For light polarised along c, the ε₂ of the transitions between bands is already over 1 at 0.3 eV, the lowest energy that is looked at, so no onset is given. A clear window, in which it stays under 1 just above the plasmon, is looked for only where the plasmon lies under 5 eV.", "At 633 nm, by axis, ε is 5.3 + 7.1i across c and −6.3 + 14i along c. Depending on the polarisation, it reflects 30% across c and 59% along c, a contrast of 29 points.", "Between 0.5 and 5 eV, a small sphere of it in water absorbs with its most prominent peak at 1.34 eV, where its cross-section for each volume is 15 μm² per μm³ and ε is −1.8 + 7.6i for the polarisation that absorbs most. By 5 eV that cross-section has risen further, to 52. The sphere's plasmon needs ε₁ near −3.5 and a small ε₂.", "From 1.39 eV to 2.63 eV, ε₁ is negative for one polarisation and positive for another, and that is the widest of several such stretches. But to count as hyperbolic it has to be larger in size than ε₂ in both, and no such range is 0.05 eV wide. Within that stretch it comes nearest at 2.04 eV, where ε is 7.1 + 7.3i across c and −5.5 + 12i along c."]}, "run_times": {"this_property": ["r²SCAN single point with independent-particle optics (5 atoms, 864 k-points, 61 bands, k·p interpolation between the k-points): 41 s on 4 vCPUs (AMD EPYC)."]}}